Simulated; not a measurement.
{"series": "on amorphous InGaZnO₄ with 6.9 OH per nm²: SiHL₃ binds at O–H and loses L as HL", "what_changes": "the ligand L", "about": "These values are gathered from the members' own records, and the series may have further members that aren't given here. A pair of members is compared in the methods that have both. The methods disagree on it if two put it in opposite orders, each by more than any stated margin, and it's otherwise too close to tell if one is within that margin. Signs are counted likewise. A percentage is null where the mean size is within the margin. Agreement between methods doesn't show that they're right.", "quantities": [{"quantity": "the saddle's energy from the gas, in eV", "methods_and_checks": ["Plane-wave PAW DFT on slabs in VASP 6.6.1, with no zero-point terms. A learned potential proposed the structures, r²SCAN+rVV10 converged them, and any other method is a single point on those. This sort of step missed our check against measurements. Against 4 measured apparent activation energies, of silanes with silica's OH and of water with Al–CH₃, with zero-point terms added, r²SCAN+rVV10 was off by 0.27 eV on average (31% of their mean size), and too low in 2. On the same structures the error was 0.26 eV (30%) in HSE06-D3(BJ), 0.28 eV (33%) in rev-vdW-DF2, 0.48 eV (56%) in RPBE. Of 5 differences over 0.3 eV between those cases, r²SCAN+rVV10 had the right sign in 3, and was off by 0.45 eV (55%) on average. One reference was measured in supercritical CO₂, and one is our slope through two measured rates. No barrier of a metal precursor, or on a nitride, was checked. As a rough test of energies, one molecule's ligand exchanges in r²SCAN+rVV10 released this share of a whole cycle's measured heat, which includes the film's condensation: 72% for Al₂O₃. These checks, and any counts of repeated searches, are from calculations in our DFT code, another code. On our DFT code's structures for 81 cases, VASP's barriers and energies differed from that code's by a mean 0.016 eV in r²SCAN+rVV10 (1.4% of their mean size), by 0.009 eV or less in HSE06-D3(BJ) and RPBE (under 1%), and by 0.031 eV in rev-vdW-DF2 (3%). In the 38 quickest of 64 cases that were repeated whole, r²SCAN+rVV10's values differed by a median 0.013 eV (1%). But three of those searches ended with another path or site, and had values up to fourfold, or 1.5 eV, apart. RPBE has no dispersion term, so can put a state that dispersion binds, as it does a large adsorbed molecule, far too high. The methods' agreement is therefore also counted without it."], "members": [{"member": "Cl", "note": "Its own record lists a doubt. It lies at whichever site of one amorphous patch its own search chose, so a difference from another member can be that of their sites.", "r²SCAN+rVV10": -0.33, "HSE06-D3(BJ)": -0.42, "rev-vdW-DF2": -0.29, "RPBE": 0.41}, {"member": "NMe₂", "note": "It lies at whichever site of one amorphous patch its own search chose, so a difference from another member can be that of their sites.", "r²SCAN+rVV10": -0.6, "HSE06-D3(BJ)": -0.49, "rev-vdW-DF2": -0.5, "RPBE": 0.99}], "agreement": {"margin": 0.03, "all methods but RPBE": {"on_each_member's_sign": {"agree": 2, "disagree": 0}, "on_each_pair's_order": {"agree": 1, "disagree": 0}}, "all methods": {"on_each_member's_sign": {"agree": 0, "disagree": 2}, "on_each_pair's_order": {"agree": 0, "disagree": 1}}, "HSE06-D3(BJ) against r²SCAN+rVV10": {"on_each_member's_sign": {"agree": 2, "disagree": 0}, "on_each_pair's_order": {"agree": 1, "disagree": 0}, "mean_difference": 0.01, "mean_absolute_difference_as_percent_of_the_mean_size": 21.5, "mean_absolute_difference_in_changes_between_members_as_percent_of_their_mean_size": 74.1}, "rev-vdW-DF2 against r²SCAN+rVV10": {"on_each_member's_sign": {"agree": 2, "disagree": 0}, "on_each_pair's_order": {"agree": 1, "disagree": 0}, "mean_difference": 0.07, "mean_absolute_difference_as_percent_of_the_mean_size": 15.1, "mean_absolute_difference_in_changes_between_members_as_percent_of_their_mean_size": 22.2}, "RPBE against r²SCAN+rVV10": {"on_each_member's_sign": {"agree": 0, "disagree": 2}, "on_each_pair's_order": {"agree": 0, "disagree": 1}, "mean_difference": 1.17, "mean_absolute_difference_as_percent_of_the_mean_size": 250.5, "mean_absolute_difference_in_changes_between_members_as_percent_of_their_mean_size": 314.8}}}, {"quantity": "the adsorption energy, in eV", "methods_and_checks": ["Plane-wave PAW DFT on slabs in VASP 6.6.1, with no zero-point terms. A learned potential proposed the structures, r²SCAN+rVV10 converged them, and any other method is a single point on those. This sort of step missed our check against measurements. Against 4 measured apparent activation energies, of silanes with silica's OH and of water with Al–CH₃, with zero-point terms added, r²SCAN+rVV10 was off by 0.27 eV on average (31% of their mean size), and too low in 2. On the same structures the error was 0.26 eV (30%) in HSE06-D3(BJ), 0.28 eV (33%) in rev-vdW-DF2, 0.48 eV (56%) in RPBE. Of 5 differences over 0.3 eV between those cases, r²SCAN+rVV10 had the right sign in 3, and was off by 0.45 eV (55%) on average. One reference was measured in supercritical CO₂, and one is our slope through two measured rates. No barrier of a metal precursor, or on a nitride, was checked. As a rough test of energies, one molecule's ligand exchanges in r²SCAN+rVV10 released this share of a whole cycle's measured heat, which includes the film's condensation: 72% for Al₂O₃. These checks, and any counts of repeated searches, are from calculations in our DFT code, another code. On our DFT code's structures for 81 cases, VASP's barriers and energies differed from that code's by a mean 0.016 eV in r²SCAN+rVV10 (1.4% of their mean size), by 0.009 eV or less in HSE06-D3(BJ) and RPBE (under 1%), and by 0.031 eV in rev-vdW-DF2 (3%). In the 38 quickest of 64 cases that were repeated whole, r²SCAN+rVV10's values differed by a median 0.013 eV (1%). But three of those searches ended with another path or site, and had values up to fourfold, or 1.5 eV, apart. RPBE has no dispersion term, so can put a state that dispersion binds, as it does a large adsorbed molecule, far too high. The methods' agreement is therefore also counted without it."], "members": [{"member": "Cl", "note": "Its own record lists a doubt. In its adsorbed state a bond of the surface's own has already changed. It lies at whichever site of one amorphous patch its own search chose, so a difference from another member can be that of their sites.", "r²SCAN+rVV10": -1.35, "HSE06-D3(BJ)": -1.35, "rev-vdW-DF2": -1.04, "RPBE": 0.66}, {"member": "NMe₂", "note": "It lies at whichever site of one amorphous patch its own search chose, so a difference from another member can be that of their sites.", "r²SCAN+rVV10": -1.27, "HSE06-D3(BJ)": -1.17, "rev-vdW-DF2": -1.05, "RPBE": 0.97}], "agreement": {"margin": 0.03, "all methods but RPBE": {"on_each_member's_sign": {"agree": 2, "disagree": 0}, "on_each_pair's_order": {"agree": 0, "disagree": 0, "too_close_to_tell": 1}}, "all methods": {"on_each_member's_sign": {"agree": 0, "disagree": 2}, "on_each_pair's_order": {"agree": 0, "disagree": 0, "too_close_to_tell": 1}}, "HSE06-D3(BJ) against r²SCAN+rVV10": {"on_each_member's_sign": {"agree": 2, "disagree": 0}, "on_each_pair's_order": {"agree": 1, "disagree": 0}, "mean_difference": 0.05, "mean_absolute_difference_as_percent_of_the_mean_size": 3.8, "mean_absolute_difference_in_changes_between_members_as_percent_of_their_mean_size": 125.0}, "rev-vdW-DF2 against r²SCAN+rVV10": {"on_each_member's_sign": {"agree": 2, "disagree": 0}, "on_each_pair's_order": {"agree": 0, "disagree": 0, "too_close_to_tell": 1}, "mean_difference": 0.265, "mean_absolute_difference_as_percent_of_the_mean_size": 20.2, "mean_absolute_difference_in_changes_between_members_as_percent_of_their_mean_size": 112.5}, "RPBE against r²SCAN+rVV10": {"on_each_member's_sign": {"agree": 0, "disagree": 2}, "on_each_pair's_order": {"agree": 1, "disagree": 0}, "mean_difference": 2.12, "mean_absolute_difference_as_percent_of_the_mean_size": 162.2, "mean_absolute_difference_in_changes_between_members_as_percent_of_their_mean_size": 287.5}}}, {"quantity": "the reaction energy, in eV", "methods_and_checks": ["Plane-wave PAW DFT on slabs in VASP 6.6.1, with no zero-point terms. A learned potential proposed the structures, r²SCAN+rVV10 converged them, and any other method is a single point on those. This sort of step missed our check against measurements. Against 4 measured apparent activation energies, of silanes with silica's OH and of water with Al–CH₃, with zero-point terms added, r²SCAN+rVV10 was off by 0.27 eV on average (31% of their mean size), and too low in 2. On the same structures the error was 0.26 eV (30%) in HSE06-D3(BJ), 0.28 eV (33%) in rev-vdW-DF2, 0.48 eV (56%) in RPBE. Of 5 differences over 0.3 eV between those cases, r²SCAN+rVV10 had the right sign in 3, and was off by 0.45 eV (55%) on average. One reference was measured in supercritical CO₂, and one is our slope through two measured rates. No barrier of a metal precursor, or on a nitride, was checked. As a rough test of energies, one molecule's ligand exchanges in r²SCAN+rVV10 released this share of a whole cycle's measured heat, which includes the film's condensation: 72% for Al₂O₃. These checks, and any counts of repeated searches, are from calculations in our DFT code, another code. On our DFT code's structures for 81 cases, VASP's barriers and energies differed from that code's by a mean 0.016 eV in r²SCAN+rVV10 (1.4% of their mean size), by 0.009 eV or less in HSE06-D3(BJ) and RPBE (under 1%), and by 0.031 eV in rev-vdW-DF2 (3%). In the 38 quickest of 64 cases that were repeated whole, r²SCAN+rVV10's values differed by a median 0.013 eV (1%). But three of those searches ended with another path or site, and had values up to fourfold, or 1.5 eV, apart. RPBE has no dispersion term, so can put a state that dispersion binds, as it does a large adsorbed molecule, far too high. The methods' agreement is therefore also counted without it."], "members": [{"member": "Cl", "note": "Its own record lists a doubt. In RPBE another of its products lies lower. It lies at whichever site of one amorphous patch its own search chose, so a difference from another member can be that of their sites.", "r²SCAN+rVV10": -0.87, "HSE06-D3(BJ)": -0.93, "rev-vdW-DF2": -0.75, "RPBE": -0.11}, {"member": "NMe₂", "note": "It lies at whichever site of one amorphous patch its own search chose, so a difference from another member can be that of their sites.", "r²SCAN+rVV10": -1.51, "HSE06-D3(BJ)": -1.55, "rev-vdW-DF2": -1.33, "RPBE": -0.41}], "agreement": {"margin": 0.03, "all methods but RPBE": {"on_each_member's_sign": {"agree": 2, "disagree": 0}, "on_each_pair's_order": {"agree": 1, "disagree": 0}}, "all methods": {"on_each_member's_sign": {"agree": 2, "disagree": 0}, "on_each_pair's_order": {"agree": 1, "disagree": 0}}, "HSE06-D3(BJ) against r²SCAN+rVV10": {"on_each_member's_sign": {"agree": 2, "disagree": 0}, "on_each_pair's_order": {"agree": 1, "disagree": 0}, "mean_difference": -0.05, "mean_absolute_difference_as_percent_of_the_mean_size": 4.2, "mean_absolute_difference_in_changes_between_members_as_percent_of_their_mean_size": 3.1}, "rev-vdW-DF2 against r²SCAN+rVV10": {"on_each_member's_sign": {"agree": 2, "disagree": 0}, "on_each_pair's_order": {"agree": 1, "disagree": 0}, "mean_difference": 0.15, "mean_absolute_difference_as_percent_of_the_mean_size": 12.6, "mean_absolute_difference_in_changes_between_members_as_percent_of_their_mean_size": 9.4}, "RPBE against r²SCAN+rVV10": {"on_each_member's_sign": {"agree": 2, "disagree": 0}, "on_each_pair's_order": {"agree": 1, "disagree": 0}, "mean_difference": 0.93, "mean_absolute_difference_as_percent_of_the_mean_size": 78.2, "mean_absolute_difference_in_changes_between_members_as_percent_of_their_mean_size": 53.1}}}]}